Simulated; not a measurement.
{"formula": "AgAu6Sn", "space_group": "P-6m2", "property": "orbital make-up of the electronic states", "method": {"name": "r²SCAN, with Löwdin's projections of the states", "program": "our DFT code", "known_error": "In our tests on 61 crystals, our DFT code and VASP agreed within 0.05 eV on a centre and 1 point on a share nine times in ten, but another choice of orbitals often changes a share by 10 to 60% of itself, and typically moves a centre by 0.1 eV, or by 0.3 for an early metal's d and 0.7 for a metal's p."}, "notes": ["Our DFT code projects the states on free atoms' orbitals, made orthogonal by Löwdin's method, and our own script averages over energy, so counts and shares are approximate.", "A shell's centre is the mean energy of the middle 80% of its filled states, over all its element's atoms, and its marks are the means around their 10% and 90% points. Its count includes its share of the bonds, so a formally empty shell has one too.", "Energies are from the Fermi level, and states are counted down to −12 eV, or −17 for Sn 5s and Sn 5p. A shell may have gaps between its marks, so its centre is a mean and needn't be a level. Weight in a distant band can pull a mark far out, and the centre too.", "Densities of states are of both spins, and are converged to about 5%, except beside narrow peaks and in dips. Those at the Fermi level are averaged over about 0.1 eV, so beside a steep edge they take in its tail.", "These states are calculated without spin–orbit coupling, which would split Au 5d and Sn 5p."], "caution": "Some of these results are doubtful; see the notes after them.", "structure": {"cell": {"a": 5.838, "c": 4.916}, "sites": [["Ag", "1a", 0, 0, 0], ["Au", "3j", 0.5015, 0.4985, 0], ["Au", "3k", 0.8342, 0.1658, 0.5], ["Sn", "1d", "1/3", "2/3", 0.5]], "relaxed_in": "r²SCAN", "starting_structure": "a calculated one from the Alexandria database"}, "values": {"filled_shells": {"Ag 4d": {"electrons_per_atom": 9.9, "centre_eV": -4.62, "lower_mark_eV": -6.3, "upper_mark_eV": -3.0}, "Au 5d": {"electrons_per_atom": 9.7, "centre_eV": -4.54, "lower_mark_eV": -6.4, "upper_mark_eV": -2.7}, "Sn 5s": {"electrons_per_atom": 1.7, "centre_eV": -7.57, "lower_mark_eV": -10.2, "upper_mark_eV": -1.4}, "Sn 5p": {"electrons_per_atom": 2.9, "centre_eV": -4.46, "lower_mark_eV": -7.5, "upper_mark_eV": -0.7}}, "states_at_the_fermi_level_per_eV_per_atom": 0.26, "mean_states_per_eV_per_atom_in_ranges_from_the_fermi_level": {"−1.5 to 0 eV": 0.29, "−0.3 to 0 eV": 0.23, "0 to 0.3 eV": 0.28, "0 to 1.5 eV": 0.29}, "shares_at_the_fermi_level_percent": {"Au 5d": 21, "Sn 5p": 16, "Sn 5s": 5, "Ag 4d": 2, "the rest": 55}, "states_at_the_fermi_level_per_eV_per_atom_of_its_element": {"Ag 4d": 0.042, "Au 5d": 0.073, "Sn 5s": 0.11, "Sn 5p": 0.33}}, "ground_state": {"method": "r²SCAN", "program": "our DFT code", "energy_above_hull_meV_per_atom": 31, "magnetic_order": "none"}, "notes_on_the_results": {"notes": ["Within 1.5 eV of the Fermi level the density of states, per eV and atom and averaged over about 0.1 eV, is highest (0.36) at −0.55 eV. Within 1.5 eV of the Fermi level it is lowest (0.22) at −1.25 eV.", "The rest of the states lies in shells that aren't named, such as most elements' outer s, or in no orbital, as between the atoms. At the Fermi level it is so large that the named shells are a poor description. Most metals' empty p shells aren't projected on, so their neighbours' counts and shares take in part of that weight."]}, "run_times": {"this_property": ["Our DFT code, r²SCAN single point with density of states (8 atoms, 7×7×7 k-mesh, 2,366-point k-mesh for the density of states): 81 s on 4 vCPUs (AMD EPYC)."]}}